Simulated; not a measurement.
{"formula": "CaMg2", "space_group": "P6_3/mmc", "property": "relaxed structure and ground state", "method": {"name": "BLYP", "program": "dft", "in_general": "The crystal is relaxed with density functional theory in a plane-wave PAW code, using BLYP, a GGA functional, with spin. DFT starts from a learned potential's guess (PET-MAD or PET-OMat) where that lies near the starting structure, and from the starting structure too where the guess goes far. A few collinear magnetic orders are tried wherever a moment survives, and the relaxation keeps the starting symmetry unless such an order lowers it. All this is at 0 K, for perfectly ordered crystals, without zero-point energy, spin–orbit coupling, a Hubbard U or long-range dispersion forces."}, "structure": {"cell": {"a": 6.27, "c": 10.125}, "sites": [["Ca", "4f", "1/3", "2/3", 0.0616], ["Mg", "2a", 0, 0, 0], ["Mg", "6h", 0.8309, 0.6618, 0.25]], "relaxed_in": "BLYP", "starting_structure": "a measured one from the Crystallography Open Database", "before_relaxation": {"space_group": "P6_3/mmc", "cell": {"a": 6.261, "c": 10.157}, "sites": [["Ca", "4f", "1/3", "2/3", 0.0619], ["Mg", "2a", 0, 0, 0], ["Mg", "6h", 0.8313, 0.6626, 0.25]]}}, "values": {"volume_Å3_per_atom": 28.73, "density_g_per_cm3": 1.71, "formation_energy_eV_per_atom": -0.142, "band_gap_eV": 0.0, "magnetic_order": "none"}, "measured": ["Measured at an unlisted temperature: a = 6.261 Å and c = 10.157 Å (Amerioun et al., Inorganic Chemistry, 2003; COD 4313238). The relaxed volume is the same. In the measured cell, the relaxed fractional coordinates put every atom within 0.01 Å of its measured place."], "notes_on_the_results": {"notes": ["Relaxed CaMg₂: space group P6_3/mmc, 12 atoms in the primitive cell, 28.73 Å³ per atom, 1.71 g/cm³", "Neighbours: Ca has 12 Mg (3 at 3.62 and 9 at 3.67 Å) and 4 Ca (1 at 3.81 and 3 at 3.83 Å). Mg1 has 6 Mg at 3.13 Å and 6 Ca at 3.67 Å [icosahedron]. Mg2 has 6 Mg (2 at 3.09, 2 at 3.13 and 2 at 3.18 Å) and 6 Ca (2 at 3.62 and 4 at 3.67 Å) [icosahedron].", "Formation energy: −0.142 eV per atom, from fcc Ca (space group Fm-3m) and hcp Mg (space group P6_3/mmc).", "Magnetism: no moments. No lower state came from starting with parallel or opposed spins.", "Band gap (BLYP): none, so it is a metal. The density of states at the Fermi level, averaged over about 0.1 eV, is 0.66 per eV per atom."]}, "run_times": {"this_calculation": ["BLYP single point, 8 runs (12 atoms): from 5 s (144 k-points, light settings) to 13 s (144 k-points, spin-polarised, light settings) on 4 vCPUs (AMD EPYC), summing to 70 s.", "BLYP single point, 2 runs (24 atoms, 72 k-points, spin-polarised, light settings): 9 to 10 s each on 16 vCPUs (AMD EPYC).", "BLYP relaxation (12 atoms, 144 k-points, 5 steps): 12 s on 4 vCPUs (AMD EPYC).", "BLYP relaxation (12 atoms, 320 k-points, 4 steps): 11 s on 16 vCPUs (AMD EPYC).", "BLYP single point with band energies (12 atoms, 196 k-points, bands at 88 k-points): 6 s on 16 vCPUs (AMD EPYC).", "Together these used 15 vCPU-minutes."]}}